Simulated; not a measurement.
{"formula": "Hf2MnAu", "space_group": "P4/mmm", "property": "relaxed structure and formation energy", "method": {"name": "r²SCAN", "program": "our DFT code", "known_error": "On magnetic metals in our tests, it missed measured formation enthalpies by 0.08 eV per atom and volumes by 2% on average. Its competing phases and elements may have used any of our builds. Put on one zero, their energies agreed within 0.13 meV per atom in nine of ten, but about one magnetic run in fifty ended in another state."}, "notes": ["A learned potential took the relaxation's first steps, and DFT finished it. No distortion of lower symmetry was looked for, except any that an order of spins or orbitals brings, so the crystal may be unstable against one.", "The values with spin–orbit coupling rest on a further run, with no atom moved and the spins started along c. All the others leave it out. In our tests on six compounds, our DFT code and VASP differed by 0.01 eV per atom on average in the coupling's effect on the formation energy.", "The hull is built from a list of measured and predicted phases of these elements, in the same method. Most of those were relaxed by a learned potential and then loosely by DFT, which in a few left the potential's cell as it was.", "In our tests the cohesive energies of 22 transition metals missed by 0.4 eV per atom on average, and a compound carries its elements' errors in proportion.", "The states at the Fermi level are averaged over about 0.1 eV.", "The formation energy is relative to hcp Hf, antiferromagnetic δ-Mn (lower in r²SCAN than its usual form) and fcc Au.", "Our list of phases has no other structure of this formula, so none was compared.", "r²SCAN can give a metal moments that are too large, or that the real one lacks, and can choose the wrong order."], "values": {"formation_energy_eV_per_atom": -0.3, "energy_above_hull_meV_per_atom": 91, "cohesive_energy_eV_per_atom": 5.14, "band_gap_eV": 0.0, "states_at_fermi_level_per_eV_per_atom": 0.58, "unenhanced_sommerfeld_coefficient_mJ_per_K2_per_mol_of_atoms": 1.37, "density_g_per_cm3": 13.66, "volume_Å3_per_atom": 18.51, "magnetic_order": "antiferromagnetic", "kind_of_order_is_decided_in_this_method": true, "net_moment_μB_per_formula_unit": 0.0, "formation_energy_with_spin_orbit_eV_per_atom": -0.321, "band_gap_with_spin_orbit_eV": 0.0, "states_at_fermi_level_with_spin_orbit_per_eV_per_atom": 0.58, "dimensions_of_bonding": 3, "is_polar": false, "nearest_neighbours_Å": {"Hf–Mn": 2.84, "Hf–Au": 2.95}, "neighbours": {"Hf": "4 Mn at 2.84 Å, 4 Au at 2.95 Å and 6 Hf (4 at 3.22, 1 at 3.38 and 1 at 3.75 Å)", "Mn": "8 Hf at 2.84 Å and 4 Mn at 3.22 Å", "Au": "8 Hf at 2.95 Å and 4 Au at 3.22 Å"}, "shortest_distances_of_other_pairs_Å": {"Mn–Au": 3.57}, "lowest_mixture_of_other_formulas": [{"formula": "Hf2Au", "space_group": "I4/mmm", "share_of_atoms": 0.375, "formation_energy_eV_per_atom": -0.461, "structure_is_from": "the Materials Project"}, {"formula": "HfMn2", "space_group": "P6_3/mmc", "share_of_atoms": 0.375, "formation_energy_eV_per_atom": -0.192, "structure_is_from": "the Materials Project"}, {"formula": "HfAu", "space_group": "P4/nmm", "share_of_atoms": 0.25, "formation_energy_eV_per_atom": -0.584, "structure_is_from": "the Materials Project"}], "energy_above_that_mixture_meV_per_atom": 91}, "structure": {"cell": {"a": 3.222, "c": 7.133}, "sites": [["Hf", "2g", 0, 0, 0.2372], ["Mn", "1c", 0.5, 0.5, 0], ["Au", "1d", 0.5, 0.5, 0.5]], "relaxed_in": "r²SCAN", "before_relaxation": {"source": "a calculated one from the Alexandria database", "space_group": "P4/mmm", "cell": {"a": 3.157, "c": 7.121}, "sites": [["Hf", "2g", 0, 0, 0.2167], ["Mn", "1c", 0.5, 0.5, 0], ["Au", "1d", 0.5, 0.5, 0.5]]}}, "run_times": {"relaxation_and_ground_state": ["The learned potential PET-OMat, first guess at the structure, which DFT may not use (4 atoms): 12 s on 4 vCPUs (AMD EPYC).", "Our DFT code, r²SCAN single point, 20 runs: from 6 s (4 atoms, 432 k-points, light settings) to 36 s (8 atoms, 576 k-points, spin-polarised) on 4 vCPUs (AMD EPYC), summing to 5.8 min.", "Our DFT code, r²SCAN single point, 4 runs (16 atoms, spin-polarised, light settings): from 20 s (108 k-points) to 32 s (216 k-points) on 16 vCPUs (AMD EPYC), summing to 99 s.", "Our DFT code, r²SCAN relaxation, 2 runs (4 atoms): 11 s (576 k-points, 5 steps) and 27 s (486 k-points, spin-polarised, 8 steps) on 4 vCPUs (AMD EPYC).", "Our DFT code, r²SCAN relaxation, 5 runs: from 12 s (4 atoms, 3,072 k-points, 6 steps) to 42 s (4 atoms, 2,890 k-points, spin-polarised, 7 steps) on 16 vCPUs (AMD EPYC), summing to 1.8 min.", "Our DFT code, r²SCAN single point, 7 runs (spin-polarised, light settings): from 20 s (4 atoms, 432 k-points) to 2.6 min (8 atoms, 243 k-points) on 4 vCPUs (AMD EPYC), summing to 5.0 min.", "Our DFT code, r²SCAN single point with band energies (8 atoms, 576 k-points, bands at 162 k-points, spin-polarised): 21 s on 16 vCPUs (AMD EPYC).", "Our DFT code, r²SCAN single point with density of states (8 atoms, 162 k-points, 1,296-point k-mesh for the density of states, spin-polarised): 17 s on 16 vCPUs (AMD EPYC).", "Our DFT code, r²SCAN+SOC single point with density of states (8 atoms, 162 k-points, 1,296-point k-mesh for the density of states): 50 s on 16 vCPUs (AMD EPYC).", "Together these used 2.1 vCPU-hours."]}}